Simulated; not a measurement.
{"formula": "Fr2NpO2Br4", "space_group": "P2_1/c", "property": "relaxed structure and formation energy", "method": {"name": "r²SCAN+rVV10", "program": "dft", "known_error": "On compounds of Pa to Cm in our tests, with or without rVV10, it missed over 50 measured formation enthalpies by 0.07 to 0.08 eV per atom and 147 volumes by 2.2% on average."}, "notes": ["DFT took every step of the relaxation. No distortion of lower symmetry was looked for, except any that an order of spins or orbitals brings, so the crystal may be unstable against one.", "The values with spin–orbit coupling rest on a further run, with no atom moved and the spins started along c. All the others leave it out. With Pa to Cm we haven't tested the coupling's effect on the formation energy against measurement, and it can differ much between functionals and between programs.", "The hull is built from a list of measured and predicted phases of these elements, in the same method. Most of those were relaxed by a learned potential and then loosely by DFT, which in a few left the potential's cell as it was.", "A label such as Br1 counts that element's sites, in the structure's order.", "Our list of phases has no other structure of this formula, so none was compared.", "Nearly all the compounds of Fr from which the hull is built are copies of like elements' compounds, so a missing competing phase is likelier than usual.", "A partly filled 5f shell has several states in r²SCAN, and a calculation can end in one that is up to 0.1 eV per atom above the lowest, with another gap and another ranking of the magnetic orders.", "The moments on neptunium are the spins alone, without the orbital moment, which opposes the spin and is usually as large or larger. The real moments on neptunium, and their order, may be quite different, or they may vanish.", "Francium and neptunium have no stable isotopes, so this crystal is radioactive.", "With spin–orbit coupling a gap in r²SCAN+rVV10 is usually too narrow, so it needn't be nearer the real one than the gap without.", "r²SCAN+rVV10 can choose the wrong magnetic order, or give one to a crystal that really has none."], "caution": "Some of these results are doubtful; see the notes after them.", "values": {"formation_energy_eV_per_atom": -2.164, "energy_above_hull_meV_per_atom": 0, "band_gap_eV": 1.38, "gap_is_direct": true, "least_direct_gap_eV": 1.38, "density_g_per_cm3": 5.66, "volume_Å3_per_atom": 33.75, "magnetic_order": "antiferromagnetic", "kind_of_order_is_decided_in_this_method": false, "net_moment_μB_per_formula_unit": 0.0, "formation_energy_with_spin_orbit_eV_per_atom": -2.175, "band_gap_with_spin_orbit_eV": 1.03, "dimensions_of_bonding": 3, "is_polar": false, "nearest_neighbours_Å": {"Np–O": 1.76, "Np–Br": 2.8, "Fr–O": 3.29}, "neighbours": {"Fr": "2 O at 3.29 and 3.37 Å and 8 Br at 3.66 to 4.05 Å", "Np": "2 O at 1.76 Å (180° apart) and 4 Br at 2.80 Å [NpO₂Br₄ octahedron, uneven bonds]", "O": "1 Np at 1.76 Å and 2 Fr at 3.29 and 3.37 Å", "Br1": "1 Np at 2.80 Å and 4 Fr (1 at 3.66, 2 at 3.70 and 1 at 3.71 Å)", "Br2": "1 Np at 2.80 Å and 4 Fr at 3.77 to 4.05 Å"}, "lowest_mixture_of_other_formulas": [{"formula": "FrBr3", "space_group": "Pnma", "share_of_atoms": 0.444, "formation_energy_eV_per_atom": -1.066, "structure_is_by_analogy": true}, {"formula": "NpO2", "space_group": "Fm-3m", "share_of_atoms": 0.333, "formation_energy_eV_per_atom": -3.705, "structure_is_from": "the Materials Project"}, {"formula": "FrBr", "space_group": "Pm-3m", "share_of_atoms": 0.222, "formation_energy_eV_per_atom": -1.992, "structure_is_by_analogy": true}], "energy_above_that_mixture_meV_per_atom": -13}, "structure": {"cell": {"a": 6.491, "b": 9.702, "c": 9.958, "beta": 104.33}, "sites": [["Fr", "4e", 0.3271, 0.1153, 0.6627], ["Np", "2a", 0, 0, 0], ["O", "4e", 0.2061, 0.1006, 0.9645], ["Br", "4e", 0.1521, 0.0592, 0.2828], ["Br", "4e", 0.2558, 0.7362, 0.5256]], "relaxed_in": "r²SCAN+rVV10", "before_relaxation": {"source": "a guess, made by putting other elements into another crystal's structure, with its cell estimated from like compounds, by learned potentials and a fit to DFT's volumes", "space_group": "P2_1/c", "cell": {"a": 6.625, "b": 10.025, "c": 10.078, "beta": 105.15}, "sites": [["Fr", "4e", 0.3162, 0.1221, 0.6637], ["Np", "2a", 0, 0, 0], ["O", "4e", 0.1997, 0.1022, 0.9597], ["Br", "4e", 0.1688, 0.054, 0.2858], ["Br", "4e", 0.2576, 0.7303, 0.5205]]}}, "notes_on_the_results": {"notes": ["The lowest orders that were compared lie within 1 meV per magnetic atom of each other, so in this method the crystal would order only below about 10 K, if at all, unless other pairs of spins couple more strongly.", "The formation energy is relative to bcc Fr (a calculated form, as the solid has never been made), α-Np, O₂ molecules and solid Br₂.", "The relaxed crystal is itself among the listed phases, one built by analogy with a form of Cs₂UO₂Br₄.", "The magnetic order is undecided, since the lowest states are too close to rank with confidence.", "The band gap is direct, at the zone-boundary point k = (0, 0.5, 0.5). The valence bands are as high at the zone-boundary point k = (0.5, 0, 0), to within 0.01 eV. r²SCAN puts the filled 5f levels of neptunium too high and the empty ones too low, so the real gap may be much wider than r²SCAN's, as it was by 1.5 to 2 eV in our tests of three dioxides. Here k is in the reciprocal axes of the conventional cell."]}, "run_times": {"relaxation_and_ground_state": ["r²SCAN+rVV10 single point, 14 runs (spin-polarised): from 24 s (18 atoms, 12 k-points, light settings) to 3.1 min (18 atoms, 20 k-points) on 16 vCPUs (Intel Xeon), summing to 19 min.", "r²SCAN+rVV10 single point, 5 runs (18 atoms, 12 k-points, light settings): from 41 s to 1.9 min (spin-polarised) on 4 vCPUs (Intel Xeon), summing to 6.9 min.", "r²SCAN+rVV10 relaxation (18 atoms, 20 k-points, spin-polarised, 8 steps): 6.9 min on 16 vCPUs (Intel Xeon).", "r²SCAN+rVV10 single point with band energies, 3 runs (18 atoms, spin-polarised): from 75 s (12 k-points, bands at 17 k-points) to 4.2 min (60 k-points, bands at 106 k-points) on 16 vCPUs (Intel Xeon), summing to 7.9 min.", "r²SCAN+rVV10+SOC single point with band energies, 2 runs (18 atoms, 12 k-points): 4.5 min (bands at 17 k-points) and 18 min (with a search for the band edges over many further k-points) on 16 vCPUs (Intel Xeon).", "Together these used 15 vCPU-hours."]}}